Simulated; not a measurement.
{"formula": "Ba5H4S2", "space_group": "R-3m", "property": "plasma frequency and Fermi velocity", "method": {"name": "r²SCAN+rVV10", "program": "The DFT code and BoltzTraP2 26.3.1", "known_error": "In our tests on 28 metals, its plasma frequencies missed the measured ones by 13% in the median and were mostly too high, most of all in the magnets Fe and FeSn, at 1.7 and 2.6 times the measured."}, "notes": ["BoltzTraP2 interpolated the bands from 198 irreducible k-points. The sums over the Fermi surface are at 300 K, without spin–orbit coupling. The plasma frequency is Drude's, unscreened. All electrons are taken to have one mean free path λ, which isn't calculated. Correlations that make electrons heavier are left out.", "These are the figures of the magnetic order that is given, and can change much with that order.", "The remaining notes are on the crystal's structure and ground state.", "r²SCAN+rVV10 can give a metal moments that are too large, or that the real one lacks, and can choose the wrong order."], "caution": "The crystal's structure or ground state is in some doubt; see the notes after the results.", "values": {"plasma_frequency_eV": 1.22, "rms_fermi_velocity_1e5_m_per_s": 2.02, "resistivity_times_mean_free_path_1e-16_ohm_m2": 85.4, "lowest_plasma_frequency_eV": 0.46, "highest_plasma_frequency_eV": 1.46, "resistivity_times_mean_free_path_along_best_axis_1e-16_ohm_m2": 63.1, "resistivity_times_mean_free_path_along_worst_axis_1e-16_ohm_m2": 293, "spin_polarisation_of_current_percent": 100}, "structure": {"cell": {"a": 4.517, "c": 52.537}, "sites": [["Ba", "3a", 0, 0, 0], ["Ba", "6c", 0, 0, 0.1375], ["Ba", "6c", 0, 0, 0.2634], ["H", "6c", 0, 0, 0.0878], ["H", "6c", 0, 0, 0.1919], ["S", "6c", 0, 0, 0.3684]], "relaxed_in": "r²SCAN+rVV10", "starting_structure": "a calculated one from the Alexandria database"}, "ground_state": {"method": "r²SCAN+rVV10", "program": "dft", "energy_above_hull_meV_per_atom": 56, "magnetic_order": "ferromagnetic", "kind_of_order_is_decided_in_this_method": false}, "notes_on_the_results": {"notes": ["The plasma frequency is 1.46 eV in the ab plane and 0.46 along c, with a root mean square of 1.22.", "The resistivity times λ is 63.1 × 10⁻¹⁶ Ω m² in the ab plane and 293 along c, with a harmonic mean of 85.4.", "The mean plasma frequency is 1.22 eV for the majority spin and 0.00 eV for the minority spin, which add in squares. In these sums the two spins have 0.39 and 0.00 states per eV and atom. With one relaxation time, the current's spin polarisation is 100%, in favour of the majority spin.", "The remaining notes are on the crystal's structure and ground state.", "The magnetic order is undecided, since a rougher run with opposed spins, which are slight within the atomic spheres, ended near or below parallel spins and wasn't followed up."]}, "run_times": {"this_property": ["r²SCAN+rVV10 single point with band energies, 5 runs (11 atoms, 361 k-points, spin-polarised): from 12 s (bands at 30 k-points) to 50 s (bands at 320 k-points) on 16 vCPUs (Intel Xeon), summing to 2.6 min.", "BoltzTraP2, band interpolation and Boltzmann transport, 3 runs (11 atoms, 5 bands): from 2 s (198 irreducible k-points) to 3 s (72 irreducible k-points) on 4 vCPUs, summing to 8 s.", "Together these used 42 vCPU-minutes."]}}